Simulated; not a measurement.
{"formula": "Zr7Co2Rh2", "space_group": "Imm2", "property": "magnetic ground state among collinear orders", "method": {"name": "r²SCAN", "program": "dft", "known_error": "On metals of V to Ni other than oxides and halides in our tests, it told rightly whether a magnet has a net moment or is an antiferromagnet in 82 of 96, made strong magnets' net moments 14% too large on average, and gave moments to 13 of 22 that have no magnetic order. Its competing phases and elements may have used any of our builds. Put on one zero, their energies agreed within 0.13 meV per atom in nine of ten, but about one magnetic run in fifty ended in another state."}, "notes": ["The moments are spins alone, and a site's is that within a sphere whose radius is about 0.4 of its atom's shortest bond.", "A label such as Zr2 counts that element's sites, in the structure's order.", "r²SCAN puts the magnetic metals Cr, Fe and Co too low in energy beside many of their compounds, so one that has been made can seem unstable, most of all where that element is among its competing phases.", "Plain r²SCAN's moments in the antiferromagnetic metals that we tested were about right where the measured ones are large, but 1 to 2 μB too high where those are about 2 μB or less. Plain r²SCAN also gives moments, small or large, to many metals that have no magnetic order."], "caution": "Some of these results are doubtful; see the notes after them.", "structure": {"cell": {"a": 3.204, "b": 14.227, "c": 9.18}, "sites": [["Zr", "2a", 0, 0, 0], ["Zr", "4d", 0, 0.1181, 0.4624], ["Zr", "4d", 0, 0.3286, 0.6585], ["Zr", "4d", 0, 0.3491, 0.2878], ["Co", "4d", 0, 0.241, 0.9708], ["Rh", "2a", 0, 0, 0.7046], ["Rh", "2b", 0, 0.5, 0.7759]], "relaxed_in": "r²SCAN", "starting_structure": "a calculated one from the Alexandria database"}, "values": {"magnetic_order": "antiferromagnetic", "kind_of_order_is_decided_in_this_method": false, "net_moment_μB_per_formula_unit": 0.0, "site_moments_μB": {"Zr2": [0.07, -0.07, 0.02, -0.02], "Zr4": [0.04, -0.04, 0.0], "Co": [0.86, -0.86, 0.02, -0.02]}, "list_of_orders": [{"order": "parallel spins (0.7 μB on Co)", "energy_meV_per_magnetic_atom": 0}, {"order": "spins opposed in none of the Co–Co pairs at 4.87 Å and all at 6.85 Å (0.7 μB on Co)", "energy_meV_per_magnetic_atom": 9.1}, {"order": "spins opposed in half of the Co–Co pairs at 4.87 Å and none at 6.85 Å", "energy_meV_per_magnetic_atom": 10.2}, {"order": "no moments", "energy_meV_per_magnetic_atom": 18.8}]}, "ground_state": {"method": "r²SCAN", "program": "dft", "energy_above_hull_meV_per_atom": 113}, "notes_on_the_results": {"notes": ["A second start reached a lower form with another magnetic state, so the kind of order isn't decided.", "By their coarse meshes of k-points, the list's energies can be several meV off.", "Started from a learned potential's guess instead, DFT relaxes the crystal into another form, with space group Imm2 and 19.26 Å³ per atom, which is 20 meV per atom lower, and which the energy above the hull doesn't count. That form has no moments.", "The magnetic order is undecided, since the lowest states are too close to rank with confidence. One of them has a net moment of 0.9 μB per formula unit, and the values are for another. Spins are parallel out to 6.41 Å, and opposed in half of the Co–Co pairs at 8.62 Å and in all at 9.18 Å. The spins form alternating (011) layers, 7.7 Å apart.", "This is the lowest state found from 13 collinear starts. The list's distances and energies, per magnetic atom, are from rougher runs with fewer k-points, on the structure relaxed from parallel spins. With the two compared states relaxed and with the full k-points, this state lies 3.7 meV per magnetic atom below parallel spins. The atoms that count as magnetic here are half of the Co.", "In its magnetic order, a distortion shifts atoms by up to 0.04 Å, which is averaged out in the structure that is given."]}}